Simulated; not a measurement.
{"formula": "ZrSnSe4", "space_group": "Cmc2_1", "property": "relaxed structure and formation energy", "method": {"name": "r²SCAN+rVV10", "program": "dft", "known_error": "On layered crystals in our tests, it missed measured formation enthalpies by 0.08 eV per atom and volumes by 1.9% on average. Its competing phases and elements may have used any of our builds. Put on one zero, their energies agreed within 0.13 meV per atom in nine of ten, but about one magnetic run in fifty ended in another state."}, "notes": ["The values with spin–orbit coupling rest on a further run, with no atom moved. All the others leave it out.", "The hull is built from a list of measured and predicted phases of these elements, in the same method. Most of those were relaxed by a learned potential and then loosely by DFT, which in a few left the potential's cell as it was.", "In our tests the cohesive energies of 22 transition metals missed by 0.4 eV per atom on average, and a compound carries its elements' errors in proportion.", "A label such as Se1 counts that element's sites, in the structure's order.", "The formation energy is relative to ω-Zr (lower in r²SCAN+rVV10 than its usual form), grey Sn and trigonal Se.", "Our list of phases has no other structure of this formula, so none was compared."], "caution": "Some of these results are doubtful; see the notes after them.", "values": {"formation_energy_eV_per_atom": -0.957, "energy_above_hull_meV_per_atom": 49, "cohesive_energy_eV_per_atom": 4.33, "band_gap_eV": 0.68, "gap_is_direct": true, "least_direct_gap_eV": 0.68, "density_g_per_cm3": 5.48, "volume_Å3_per_atom": 26.56, "magnetic_order": "none", "formation_energy_with_spin_orbit_eV_per_atom": -0.954, "band_gap_with_spin_orbit_eV": 0.67, "least_direct_gap_with_spin_orbit_eV": 0.67, "dimensions_of_bonding": 2, "is_polar": true, "nearest_neighbours_Å": {"Se–Se": 2.36, "Sn–Se": 2.62, "Zr–Se": 2.76}, "neighbours": {"Zr": "7 Se at 2.76 to 2.86 Å and 1 Sn at 3.00 Å", "Sn": "7 Se (3 at 2.62 to 2.65 and 4 at 3.46 to 3.48 Å) and 1 Zr at 3.00 Å", "Se1": "2 Sn at 2.62 Å and 1 Zr at 2.86 Å", "Se2": "3 Sn (1 at 2.65 and 2 at 3.48 Å) and 2 Zr at 2.77 Å", "Se3": "1 Se at 2.36 Å, 2 Zr at 2.78 Å and 2 Sn at 3.46 Å", "Se4": "1 Se at 2.36 Å and 2 Zr at 2.76 Å"}, "shortest_distances_of_other_pairs_Å": {"Zr–Zr": 3.81, "Sn–Sn": 3.81}, "lowest_mixture_of_other_formulas": [{"formula": "SnSe2", "space_group": "P-3m1", "share_of_atoms": 0.5, "formation_energy_eV_per_atom": -0.443, "structure_is_from": "the Materials Project"}, {"formula": "ZrSe2", "space_group": "P-3m1", "share_of_atoms": 0.5, "formation_energy_eV_per_atom": -1.57, "structure_is_from": "the Materials Project"}], "energy_above_that_mixture_meV_per_atom": 49}, "structure": {"cell": {"a": 3.811, "b": 15.375, "c": 10.879}, "sites": [["Zr", "4a", 0, 0.1478, 0], ["Sn", "4a", 0, 0.2817, 0.2004], ["Se", "4a", 0, 0.1058, 0.7437], ["Se", "4a", 0, 0.2304, 0.4333], ["Se", "4a", 0, 0.4049, 0.6703], ["Se", "4a", 0, 0.4818, 0.4831]], "relaxed_in": "r²SCAN+rVV10", "before_relaxation": {"source": "a calculated one from the Alexandria database", "space_group": "Cmc2_1", "cell": {"a": 3.832, "b": 16.736, "c": 11.056}, "sites": [["Zr", "4a", 0, 0.1521, 0], ["Sn", "4a", 0, 0.2751, 0.2049], ["Se", "4a", 0, 0.1181, 0.7437], ["Se", "4a", 0, 0.2342, 0.4406], ["Se", "4a", 0, 0.4014, 0.666], ["Se", "4a", 0, 0.4669, 0.4752]]}}, "notes_on_the_results": {"notes": ["DFT reaches this structure both by itself and after a learned potential has taken the relaxation's first steps. No distortion of lower symmetry was looked for, except any that an order of spins or orbitals brings, so the crystal may be unstable against one.", "With a gap as narrow as this crystal's, r²SCAN+rVV10 can put the wrong valley lowest, as it does in Ge.", "Through its 7 Se, Zr shares faces with 2 Zr and 1 Sn, and edges with 4 Sn. Through its 7 Se, Sn shares faces with 1 Zr and 2 Sn, edges with 4 Zr, and corners with 4 Sn.", "The strongest bonds, judged by their lengths, form layers, and the shortest contact between those is Se–Se at 3.72 Å.", "No moments survive from a start with parallel spins.", "The band gap is direct, at the zone-boundary point k = (0, 1, 0). The conduction bands are as low at the zone-boundary point k = (0, 0, 0.5), to within 0.01 eV. Here k is in the reciprocal axes of the conventional cell.", "At its size, the gap in r²SCAN+rVV10 is typically 20 to 40% too narrow, by our tests, and can be under half the real one."]}, "run_times": {"relaxation_and_ground_state": ["The learned potential PET-MAD, first guess at the structure, which DFT may not use (12 atoms): 12 s on 4 vCPUs (AMD EPYC).", "r²SCAN+rVV10 single point, 5 runs (12 atoms): from 15 s (40 k-points) to 51 s (160 k-points) on 4 vCPUs, summing to 2.9 min.", "r²SCAN+rVV10 relaxation, 3 runs (12 atoms): from 8 s (48 k-points, 2 steps) to 28 s (81 k-points, 9 steps) on 16 vCPUs (AMD EPYC), summing to 48 s.", "r²SCAN+rVV10 relaxation (12 atoms, 24 k-points, 8 steps): 32 s on 4 vCPUs (AMD EPYC).", "r²SCAN+rVV10 single point with band energies (12 atoms, 80 k-points, bands at 99 k-points): 23 s on 16 vCPUs (AMD EPYC).", "r²SCAN+rVV10 single point with band energies (12 atoms, 80 k-points, bands at 8 k-points): 30 s on 4 vCPUs (Intel Xeon).", "r²SCAN+rVV10+SOC single point with band energies (12 atoms, 40 k-points, bands at 10 k-points): 26 s on 16 vCPUs (AMD EPYC).", "Together these used 42 vCPU-minutes."]}}